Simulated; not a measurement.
{"formula": "LaCu2AlSi", "space_group": "P4/nmm", "property": "electric field gradients and quadrupole couplings", "method": {"name": "r²SCAN", "program": "dft", "known_error": "In our tests on 74 crystals, 83 quadrupole couplings of various elements lay typically 10% from the measured ones, and within 25% four times in five, though small ones can be far off."}, "caution": "Some of these results are doubtful; see the notes after them.", "structure": {"origin_choice": 2, "cell": {"a": 4.17, "c": 10.226}, "sites": [["La", "2c", 0.25, 0.25, 0.2361], ["Cu", "2a", 0.75, 0.25, 0], ["Cu", "2c", 0.25, 0.25, 0.6398], ["Al", "2b", 0.75, 0.25, 0.5], ["Si", "2c", 0.25, 0.25, 0.875]], "relaxed_in": "r²SCAN", "starting_structure": "a guess, made by putting other elements into another crystal's structure, and relaxing or resizing it with learned potentials"}, "values": {"sites": null}, "ground_state": {"method": "r²SCAN", "program": "dft", "energy_above_hull_meV_per_atom": 4, "magnetic_order": "none"}, "notes_on_the_results": {"notes": ["The gradients are for atoms at rest. Vzz is the tensor's principal value of largest size, in 10²¹ V/m², and η its asymmetry. C_Q is the size of eQVzz/h, for ⁶³Cu, which has spin 3/2 and Q = −220 mb (Stone, IAEA, INDC(NDS)-0833, 2021). A site's number counts its element's sites in the structure's order. None is given as a value, since a gradient at Cu didn't settle.", "At Cu1, Vzz = −1.17 along c and η = 0, so ⁶³Cu has C_Q = 6.22 MHz and its NQR line at 3.11 MHz.", "The gradient at Cu2 didn't settle, since its Vzz of about −0.05 changes by 0.06 on a coarser mesh of k-points.", "By Löwdin's projections, Cu1's d orbitals hold 9.67 electrons, and dxy + dx²−y² − (dxz + dyz)/2 − dz² is +0.02, with z along the axis of Vzz. These counts move charge from anions to cations, so they compare only between sites with like neighbours, and to about 0.03 electron. A positive imbalance makes Vzz more positive, but uneven p orbitals, which aren't counted, often outweigh it.", "Vzz at other sites: La +7.24, Al −1.41, Si +1.23.", "At another element's site that isn't called unsure, a coarser mesh of k-points may change the gradient by up to a quarter, or by 0.04 × 10²¹ V/m² where it is small."]}, "run_times": {"this_property": ["r²SCAN single point with electric field gradients (10 atoms, 2,250 k-points): 20 s on 16 vCPUs (AMD EPYC).", "r²SCAN single point with electric field gradients (10 atoms, 1,024 k-points): 27 s on 4 vCPUs (AMD EPYC).", "r²SCAN single point (10 atoms, 486 k-points): 33 s on 4 vCPUs (AMD EPYC).", "Together these used 9.3 vCPU-minutes."]}}